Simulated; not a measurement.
{"formula": "C30H40Br2O2S2", "space_group": "P-1", "property": "electric field gradients and quadrupole couplings", "method": {"name": "r²SCAN+rVV10", "program": "dft", "known_error": "In our tests on 74 crystals, 83 quadrupole couplings of various elements lay typically 10% from the measured ones, and within 25% four times in five, though small ones can be far off."}, "notes": ["The gradients are for atoms at rest. Vzz is the tensor's principal value of largest size. A coupling is the size of eQVzz/h, for the isotope's tabulated quadrupole moment Q (Stone, IAEA, INDC(NDS)-0833, 2021). A site's number counts its element's sites in the structure's order.", "Our tests had no ²H. Where water or a CH₃, NH₃ or NH₄ group turns, a measured coupling is an average, and can be far smaller.", "The remaining notes are on the crystal's structure and ground state.", "In a crystal of molecules, the gap in r²SCAN+rVV10 was typically 35 to 45% narrower than by G₀W₀ in our tests."], "caution": "Some of these results are doubtful; see the notes after them.", "structure": {"cell": {"a": 4.507, "b": 7.755, "c": 20.233, "alpha": 97.87, "beta": 93.56, "gamma": 91.56}, "sites": [["C", "2i", 0.0044, 0.4166, 0.2015], ["C", "2i", 0.0071, 0.1911, 0.5614], ["C", "2i", 0.0446, 0.4607, 0.9096], ["C", "2i", 0.0429, 0.7301, 0.1136], ["C", "2i", 0.145, 0.6898, 0.7531], ["C", "2i", 0.1746, 0.8673, 0.7587], ["C", "2i", 0.2018, 0.5507, 0.8584], ["C", "2i", 0.1993, 0.8164, 0.0613], ["C", "2i", 0.2705, 0.0095, 0.0837], ["C", "2i", 0.2871, 0.5047, 0.4485], ["C", "2i", 0.3387, 0.6501, 0.4969], ["C", "2i", 0.3438, 0.9221, 0.7081], ["C", "2i", 0.383, 0.1998, 0.3971], ["C", "2i", 0.4401, 0.7917, 0.6628], ["C", "2i", 0.4452, 0.3538, 0.4507], ["H", "2i", 0.0898, 0.5406, 0.2295], ["H", "2i", 0.0595, 0.7993, 0.0144], ["H", "2i", 0.0986, 0.0621, 0.5544], ["H", "2i", 0.075, 0.9557, 0.7964], ["H", "2i", 0.1144, 0.7918, 0.3932], ["H", "2i", 0.0662, 0.0807, 0.0912], ["H", "2i", 0.159, 0.1996, 0.8739], ["H", "2i", 0.1537, 0.4673, 0.0763], ["H", "2i", 0.117, 0.5054, 0.4084], ["H", "2i", 0.1872, 0.2899, 0.5655], ["H", "2i", 0.1907, 0.4693, 0.9554], ["H", "2i", 0.1975, 0.3465, 0.1833], ["H", "2i", 0.1866, 0.7439, 0.1599], ["H", "2i", 0.145, 0.1924, 0.3815], ["H", "2i", 0.2997, 0.6763, 0.8825], ["H", "2i", 0.3868, 0.4725, 0.8403], ["H", "2i", 0.4047, 0.7485, 0.0501], ["H", "2i", 0.3915, 0.0689, 0.0469], ["H", "2i", 0.406, 0.0301, 0.1311], ["H", "2i", 0.4328, 0.0789, 0.417], ["O", "2i", 0.1887, 0.7998, 0.4961], ["S", "2i", 0.3233, 0.5947, 0.6851], ["Br", "2i", 0.4318, 0.1611, 0.7055]], "relaxed_in": "r²SCAN+rVV10", "starting_structure": "a measured one from the Crystallography Open Database"}, "values": {"sites": {"C1": {"Vzz_1e21_V_per_m2": 0.94, "asymmetry": 0.78}, "C2": {"Vzz_1e21_V_per_m2": 4.61, "asymmetry": 0.11}, "C3": {"Vzz_1e21_V_per_m2": -0.31, "asymmetry": 0.44}, "C4": {"Vzz_1e21_V_per_m2": -0.4, "asymmetry": 0.08}, "C5": {"Vzz_1e21_V_per_m2": -2.16, "asymmetry": 0.24}, "C6": {"Vzz_1e21_V_per_m2": 1.43, "asymmetry": 0.48}, "C7": {"Vzz_1e21_V_per_m2": 0.61, "asymmetry": 0.73}, "C8": {"Vzz_1e21_V_per_m2": -0.41, "asymmetry": 0.58}, "C9": {"Vzz_1e21_V_per_m2": 0.35, "asymmetry": 0.42}, "C10": {"Vzz_1e21_V_per_m2": 1.97, "asymmetry": 0.12}, "C11": {"Vzz_1e21_V_per_m2": -3.12, "asymmetry": 0.45}, "C12": {"Vzz_1e21_V_per_m2": 3.22, "asymmetry": 0.62}, "C13": {"Vzz_1e21_V_per_m2": 1.27, "asymmetry": 0.9}, "C14": {"Vzz_1e21_V_per_m2": -1.83, "asymmetry": 0.75}, "C15": {"Vzz_1e21_V_per_m2": 1.7, "asymmetry": 0.68}, "H1": {"Vzz_1e21_V_per_m2": 2.72, "asymmetry": 0.03, "isotope": "2H", "quadrupole_coupling_size_MHz": 0.188, "highest_NQR_line_MHz": 0.143}, "H2": {"Vzz_1e21_V_per_m2": 2.73, "asymmetry": 0.02, "isotope": "2H", "quadrupole_coupling_size_MHz": 0.189, "highest_NQR_line_MHz": 0.143}, "H3": {"Vzz_1e21_V_per_m2": 2.71, "asymmetry": 0.1, "isotope": "2H", "quadrupole_coupling_size_MHz": 0.187, "highest_NQR_line_MHz": 0.145}, "H4": {"Vzz_1e21_V_per_m2": 2.95, "asymmetry": 0.08, "isotope": "2H", "quadrupole_coupling_size_MHz": 0.204, "highest_NQR_line_MHz": 0.156}, "H5": {"Vzz_1e21_V_per_m2": 2.67, "asymmetry": 0.08, "isotope": "2H", "quadrupole_coupling_size_MHz": 0.185, "highest_NQR_line_MHz": 0.142}, "H6": {"Vzz_1e21_V_per_m2": 2.79, "asymmetry": 0.02, "isotope": "2H", "quadrupole_coupling_size_MHz": 0.193, "highest_NQR_line_MHz": 0.145}, "H7": {"Vzz_1e21_V_per_m2": 2.7, "asymmetry": 0.03, "isotope": "2H", "quadrupole_coupling_size_MHz": 0.186, "highest_NQR_line_MHz": 0.141}, "H8": {"Vzz_1e21_V_per_m2": 2.7, "asymmetry": 0.02, "isotope": "2H", "quadrupole_coupling_size_MHz": 0.186, "highest_NQR_line_MHz": 0.141}, "H9": {"Vzz_1e21_V_per_m2": 2.87, "asymmetry": 0.1, "isotope": "2H", "quadrupole_coupling_size_MHz": 0.199, "highest_NQR_line_MHz": 0.154}, "H10": {"Vzz_1e21_V_per_m2": 2.68, "asymmetry": 0.08, "isotope": "2H", "quadrupole_coupling_size_MHz": 0.185, "highest_NQR_line_MHz": 0.142}, "H11": {"Vzz_1e21_V_per_m2": 2.73, "asymmetry": 0.02, "isotope": "2H", "quadrupole_coupling_size_MHz": 0.189, "highest_NQR_line_MHz": 0.143}, "H12": {"Vzz_1e21_V_per_m2": 2.71, "asymmetry": 0.03, "isotope": "2H", "quadrupole_coupling_size_MHz": 0.187, "highest_NQR_line_MHz": 0.142}, "H13": {"Vzz_1e21_V_per_m2": 2.69, "asymmetry": 0.03, "isotope": "2H", "quadrupole_coupling_size_MHz": 0.186, "highest_NQR_line_MHz": 0.14}, "H14": {"Vzz_1e21_V_per_m2": 2.67, "asymmetry": 0.02, "isotope": "2H", "quadrupole_coupling_size_MHz": 0.184, "highest_NQR_line_MHz": 0.139}, "H15": {"Vzz_1e21_V_per_m2": 2.73, "asymmetry": 0.03, "isotope": "2H", "quadrupole_coupling_size_MHz": 0.188, "highest_NQR_line_MHz": 0.143}, "H16": {"Vzz_1e21_V_per_m2": 2.71, "asymmetry": 0.02, "isotope": "2H", "quadrupole_coupling_size_MHz": 0.187, "highest_NQR_line_MHz": 0.142}, "H17": {"Vzz_1e21_V_per_m2": 2.72, "asymmetry": 0.02, "isotope": "2H", "quadrupole_coupling_size_MHz": 0.188, "highest_NQR_line_MHz": 0.142}, "H18": {"Vzz_1e21_V_per_m2": 2.81, "asymmetry": 0.02, "isotope": "2H", "quadrupole_coupling_size_MHz": 0.194, "highest_NQR_line_MHz": 0.147}, "H19": {"Vzz_1e21_V_per_m2": 2.75, "asymmetry": 0.02, "isotope": "2H", "quadrupole_coupling_size_MHz": 0.19, "highest_NQR_line_MHz": 0.143}, "H20": {"Vzz_1e21_V_per_m2": 2.71, "asymmetry": 0.03, "isotope": "2H", "quadrupole_coupling_size_MHz": 0.188, "highest_NQR_line_MHz": 0.142}, "O": {"Vzz_1e21_V_per_m2": 17.3, "asymmetry": 0.74, "isotope": "17O", "quadrupole_coupling_size_MHz": 10.7, "highest_NQR_line_MHz": 2.95}, "S": {"Vzz_1e21_V_per_m2": 16.1, "asymmetry": 0.62, "isotope": "33S", "quadrupole_coupling_size_MHz": 27.0, "highest_NQR_line_MHz": 14.3}, "Br": {"Vzz_1e21_V_per_m2": 73.9, "asymmetry": 0.05, "Vzz_axis": "towards a neighbouring C", "isotope": "79Br", "quadrupole_coupling_size_MHz": 551, "highest_NQR_line_MHz": 276}}}, "ground_state": {"method": "r²SCAN+rVV10", "program": "dft", "energy_above_hull_meV_per_atom": 132, "magnetic_order": "none"}, "notes_on_the_results": {"notes": ["By Löwdin's projections, Br's p orbital along the axis of Vzz holds 1.21 electrons, and the two across it 1.94 each on average. These counts move charge from anions to cations, so they compare only between sites with like neighbours, and to about 0.03 electron. In our tests such counts followed large changes of a gradient, but not always those of about 10%.", "Where the asymmetry is near 1, Vzz's sign and axis say little."]}, "run_times": {"this_property": ["r²SCAN+rVV10 single point with electric field gradients (76 atoms, 64 k-points): 37 s on 16 vCPUs (Intel Xeon).", "r²SCAN+rVV10 single point (76 atoms, 64 k-points): 70 s on 16 vCPUs (Intel Xeon).", "Together these used 29 vCPU-minutes."]}}